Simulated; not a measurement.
{"formula": "KLuO2", "space_group": "R-3m", "property": "orbital make-up of the electronic states", "method": {"name": "r²SCAN, with Löwdin's projections of the states", "program": "our DFT code", "known_error": "In our tests on 61 crystals, our DFT code and VASP agreed within 0.05 eV on a centre and 1 point on a share nine times in ten, but another choice of orbitals often changes a share by 10 to 60% of itself, and typically moves a centre by 0.1 eV, or by 0.3 for an early metal's d and 0.7 for a metal's p."}, "notes": ["Our DFT code projects the states on free atoms' orbitals, made orthogonal by Löwdin's method, and our own script averages over energy, so counts and shares are approximate.", "A shell's centre is the mean energy of the middle 80% of its filled states, over all its element's atoms, and its marks are the means around their 10% and 90% points. Its count includes its share of the bonds, so a formally empty shell has one too.", "What a shell has below the lowest energy that is counted, as in the 2s bands of N, O and F, is left out, so its count can be short.", "Energies are from the valence-band top, and states are counted down to −12 eV, or −17 for K 3p. A shell may have gaps between its marks, so its centre is a mean and needn't be a level. Weight in a distant band can pull a mark far out, and the centre too.", "The shares of the highest filled and the lowest empty state are means over any states that are degenerate with them. Those within 0.3 eV can differ, since a flatter band nearby can outweigh that state.", "The d shell of Lu is wide enough to take in part of the neighbours' states, so its weight in the filled states can be too high.", "r²SCAN puts Lu's filled 4f levels too high, so their centre is too shallow, and their share of the highest filled states can be too high.", "These states are calculated without spin–orbit coupling, which would split Lu 4f.", "The remaining notes are on the crystal's structure and ground state.", "The gap in r²SCAN is typically 20 to 30% too narrow, by our tests."], "caution": "Some of these results are doubtful; see the notes after them.", "structure": {"cell": {"a": 3.371, "c": 18.539}, "sites": [["K", "3a", 0, 0, 0], ["Lu", "3b", 0, 0, 0.5], ["O", "6c", 0, 0, 0.2281]], "relaxed_in": "r²SCAN", "starting_structure": "a calculated one from the Materials Project"}, "values": {"filled_shells": {"K 3p": {"electrons_per_atom": 6.0, "centre_eV": -12.65, "lower_mark_eV": -13.1, "upper_mark_eV": -12.4}, "Lu 5d": {"electrons_per_atom": 1.2, "centre_eV": -2.22, "lower_mark_eV": -3.1, "upper_mark_eV": -1.1}, "Lu 4f": {"electrons_per_atom": 14.0, "centre_eV": -1.72, "lower_mark_eV": -2.1, "upper_mark_eV": -1.1}, "O 2p": {"electrons_per_atom": 5.0, "centre_eV": -1.71, "lower_mark_eV": -2.9, "upper_mark_eV": -0.4}}, "shares_within_0.3_eV_of_the_valence_band_top_percent": {"O 2p": 73, "Lu 4f": 23, "Lu 5d": 1, "the rest": 3}, "shares_within_0.3_eV_of_the_conduction_band_bottom_percent": {"Lu 5d": 53, "O 2p": 6, "the rest": 41}, "shares_of_the_highest_filled_state_percent": {"O 2p": 76, "Lu 4f": 22, "the rest": 2}, "shares_of_the_lowest_empty_state_percent": {"Lu 5d": 60, "O 2p": 5, "the rest": 35}}, "ground_state": {"method": "r²SCAN", "program": "our DFT code", "energy_above_hull_meV_per_atom": 0, "magnetic_order": "none"}, "notes_on_the_results": {"notes": ["The highest energy at which K 3p holds most of the states is −12.30 eV, and the next band begins 8.70 eV above that.", "The rest of the states lies in shells that aren't named, such as most elements' outer s, or in no orbital, as between the atoms. At the conduction-band bottom it is so large that the named shells are a poor description. Most metals' empty p shells aren't projected on, so their neighbours' counts and shares take in part of that weight."]}, "run_times": {"this_property": ["Our DFT code, r²SCAN single point with density of states (4 atoms, 9×9×9 k-mesh, 19×19×19 k-mesh for the density of states): 56 s on 4 vCPUs (Intel Xeon)."]}}